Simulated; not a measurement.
{"formula": "LaPd3Al2", "space_group": "Cmcm", "property": "relaxed structure and formation energy", "method": {"name": "r²SCAN", "program": "dft", "known_error": "On alloys and other crystals with few anions or none in our tests, it missed measured formation enthalpies by 0.05 eV per atom and volumes by 1.5% on average. Its competing phases and elements may have used any of our builds. Put on one zero, their energies agreed within 0.13 meV per atom in nine of ten, but about one magnetic run in fifty ended in another state."}, "notes": ["A learned potential took the relaxation's first steps, and DFT finished it. No distortion of lower symmetry was looked for, except any that an order of spins or orbitals brings, so the crystal may be unstable against one.", "The hull is built from a list of measured and predicted phases of these elements, in the same method. Most of those were relaxed by a learned potential and then loosely by DFT, which in a few left the potential's cell as it was.", "In our tests the cohesive energies of 22 transition metals missed by 0.4 eV per atom on average, and a compound carries its elements' errors in proportion.", "The states at the Fermi level are averaged over about 0.1 eV.", "A label such as Pd1 counts that element's sites, in the structure's order.", "The formation energy is relative to double hcp La, fcc Pd (ferromagnetic in r²SCAN, unlike the real metal; the moments lower that metal by about 10 meV per Pd atom) and fcc Al."], "values": {"formation_energy_eV_per_atom": -0.905, "energy_above_hull_meV_per_atom": 10, "cohesive_energy_eV_per_atom": 4.81, "band_gap_eV": 0.0, "states_at_fermi_level_per_eV_per_atom": 0.5, "unenhanced_sommerfeld_coefficient_mJ_per_K2_per_mol_of_atoms": 1.17, "density_g_per_cm3": 7.51, "volume_Å3_per_atom": 18.87, "magnetic_order": "none", "dimensions_of_bonding": 3, "is_polar": false, "nearest_neighbours_Å": {"Pd–Al": 2.48, "La–Pd": 2.94}, "neighbours": {"La": "9 Pd at 2.94 to 3.50 Å and 8 Al (4 at 3.54 and 4 at 3.64 Å)", "Pd1": "4 Al at 2.59 Å, 4 Pd (2 at 2.70 and 2 at 2.79 Å) and 3 La (1 at 2.94 and 2 at 3.50 Å)", "Pd2": "4 Al (2 at 2.48 and 2 at 2.73 Å), 3 Pd (1 at 2.70 and 2 at 3.08 Å) and 3 La (2 at 3.28 and 1 at 3.31 Å)", "Al": "6 Pd (2 at 2.48, 2 at 2.59 and 2 at 2.73 Å), 2 Al at 2.70 Å and 4 La (2 at 3.54 and 2 at 3.64 Å) [distorted icosahedron]"}, "lowest_mixture_of_other_formulas": [{"formula": "LaPd2Al", "space_group": "Pnma", "share_of_atoms": 0.667, "formation_energy_eV_per_atom": -0.905, "structure_is_by_analogy": true}, {"formula": "PdAl", "space_group": "P2_13", "share_of_atoms": 0.333, "formation_energy_eV_per_atom": -0.926, "structure_is_from": "the Materials Project"}], "energy_above_that_mixture_meV_per_atom": 7}, "structure": {"cell": {"a": 10.104, "b": 8.291, "c": 5.405}, "sites": [["La", "4c", 0, 0.1887, 0.25], ["Pd", "4c", 0, 0.5429, 0.25], ["Pd", "8g", 0.1817, 0.7825, 0.25], ["Al", "8e", 0.2846, 0, 0]], "relaxed_in": "r²SCAN", "before_relaxation": {"source": "a calculated one from the Alexandria database", "space_group": "Cmcm", "cell": {"a": 10.177, "b": 8.273, "c": 5.457}, "sites": [["La", "4c", 0, 0.1847, 0.25], ["Pd", "4c", 0, 0.5393, 0.25], ["Pd", "8g", 0.178, 0.7848, 0.25], ["Al", "8e", 0.2854, 0, 0]]}}, "notes_on_the_results": {"notes": ["The crystal lies 10 meV per atom above another structure of this formula, one from OQMD in space group Pnma. That structure has a formation energy of −0.915 eV per atom and 18.4 Å³ per atom, and is listed with 24 atoms in its primitive cell. On its own mesh of k-points, that structure's gap is zero in r²SCAN.", "No lower state came from starting with parallel spins."]}, "run_times": {"relaxation_and_ground_state": ["The learned potential PET-MAD, first guess at the structure, which DFT may not use (12 atoms): 12 s on 4 vCPUs (AMD EPYC).", "r²SCAN single point, 4 runs (12 atoms): from 14 s (180 k-points, light settings) to 41 s (180 k-points, spin-polarised, light settings) on 4 vCPUs (Intel Xeon), summing to 1.7 min.", "r²SCAN single point (12 atoms, 420 k-points): 10 s on 16 vCPUs (Intel Xeon).", "r²SCAN relaxation (12 atoms, 180 k-points, 6 steps): 18 s on 16 vCPUs (Intel Xeon).", "r²SCAN single point with band energies (12 atoms, 192 k-points, bands at 180 k-points): 12 s on 16 vCPUs (Intel Xeon).", "Together these used 18 vCPU-minutes."]}}